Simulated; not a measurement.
{"formula": "LiVO(PO4)", "space_group": "Pnma", "property": "lattice thermal conductivity", "of": {"temperature_K": 300}, "method": {"name": "the phonons' Boltzmann equation with three-phonon, four-phonon and isotope scattering but none by spins, and wave-like tunnelling between branches, on forces from r²SCAN+U", "program": "The DFT code, phono3py 4.13 and FourPhonon 1.3, with our own scripts for the force constants", "known_error": "In our test of r²SCAN near 300 K on 44 crystals that are bonded in three dimensions, it lay typically 13% above single crystals' measured values and 50% above polycrystals', and one in ten was off by a factor of 2. None of those was a metal or a magnet, or held hydrogen."}, "notes": ["The crystal is taken as perfectly ordered, and any mixing of its elements on one kind of site, as in a solid solution, would usually lower the conductivity, and greatly if their masses differ widely.", "The conductivity is a mean over directions, for the perfect lattice as it is at 0 K, whether or not that survives to this temperature.", "The force constants were fitted to the forces in 46 randomly displaced supercells, with Born charges found by perturbation theory with PBEsol+U, on the crystal as relaxed in that, with a U of 2.4 eV on V.", "The forces are those of the antiferromagnetic state that was calculated, at 0 K. Heat that the spins carry is left out, and so is their scattering of phonons. That scattering would lower the lattice's part, above all where the spins are disordered. In our test at 300 K, MnF₂, MnO and MnTe, and NiO and Fe₂O₃ with a U, came out at 0.7 to 1.4 times their measured conductivities, but Cr₂O₃ at 3.4 times.", "The strongest bonds set the cubic forces' share, which says little of a loosely held atom.", "The carriers' medians are weighted by the heat that each mode carries, and that of the free path needn't be the product of the other two. These medians follow whichever modes still carry the heat, so more scattering can raise them.", "Branches are counted from the lowest at each wavevector.", "The phonons' mesh has 175 wavevectors, and a listed mode's share of the heat is that of all its equivalent wavevectors together. The modes nearest Γ also stand for the longer waves that the mesh misses, so their shares, and those of the lowest frequencies, depend on the mesh.", "Tunnelling between branches is in the conductivity, and is left out of the shares of the heat and of the medians.", "An element's sites are numbered in the order in which the structure lists them.", "The heat capacity and the diffusivity too are the vibrations' alone.", "Wavevectors q are in the reciprocal axes of the conventional cell.", "The remaining notes are on the crystal's structure and ground state.", "r²SCAN+U can choose the wrong magnetic order, or give one to a crystal that really has none.", "A U can give moments to a compound with one d electron that really has none, as it does the metal SrVO₃, and VO₂, whose ions really pair."], "structure": {"cell": {"a": 7.374, "b": 6.297, "c": 7.215}, "sites": [["Li", "4a", 0, 0, 0], ["V", "4c", 0.1716, 0.25, 0.2792], ["P", "4c", 0.3744, 0.25, 0.8742], ["O", "4c", 0.0467, 0.25, 0.5097], ["O", "4c", 0.2035, 0.25, -0.0012], ["O", "4c", 0.3864, 0.25, 0.3413], ["O", "8d", 0.1286, 0.5555, 0.245]], "relaxed_in": "r²SCAN+U (U = 1 eV on V)", "starting_structure": "a calculated one from the Materials Project"}, "values": {"conductivity_W_per_m_K": 3.7, "conductivity_by_axis_W_per_m_K": {"a": 2.7, "b": 4.9, "c": 3.4}, "isotopically_pure_conductivity_W_per_m_K": 3.7, "conductivity_in_100_nm_grains_W_per_m_K": 3.1, "conductivity_by_axis_within_one_100_nm_grain_W_per_m_K": {"a": 2.4, "b": 4.1, "c": 2.8}, "frequency_below_which_heat_is_carried_in_100_nm_grains_cm-1": {"50%": 93, "90%": 373}, "percent_of_heat_by_the_lowest_three_branches_in_100_nm_grains": 60, "lattice_thermal_diffusivity_mm2_per_s": 1.4, "isochoric_heat_capacity_MJ_per_m3_K": 2.63, "heat_carriers": {"median_free_path_nm": 14, "median_speed_km_per_s": 3.7, "median_lifetime_ps": 3.5, "percent_of_heat_capacity_that_carries_half_the_heat": 0.87}, "frequency_below_which_heat_is_carried_cm-1": {"50%": 85, "90%": 331}, "percent_of_heat_by_frequency_cm-1": {"0 to 50": 14, "50 to 100": 48, "100 to 150": 15, "150 to 200": 7, "200 to 250": 3, "250 to 300": 2, "300 to 350": 2, "350 to 400": 2, "400 to 450": 1, "450 to 500": 1, "over 500": 5}, "percent_of_heat_by_branch": {"1": 20, "2": 27, "3": 20, "4": 2, "5": 2, "6": 2, "7 to 96": 27}, "modes_that_carry_the_most_heat": [{"branch": 3, "at": "q = (0, 1/7, 0)", "equivalent_wavevectors": 2, "frequency_cm-1": 69, "speed_km_per_s": 8.6, "lifetime_ps": 11, "percent_of_heat": 5.6}, {"branch": 3, "at": "q = (0, 1/7, 1/5)", "equivalent_wavevectors": 4, "frequency_cm-1": 93, "speed_km_per_s": 7.0, "lifetime_ps": 4.6, "percent_of_heat": 3.2}, {"branch": 3, "at": "q = (1/5, 1/7, 0)", "equivalent_wavevectors": 4, "frequency_cm-1": 85, "speed_km_per_s": 7.2, "lifetime_ps": 4.2, "percent_of_heat": 3.1}, {"branch": 2, "at": "q = (0, 0, 1/5)", "equivalent_wavevectors": 2, "frequency_cm-1": 43, "speed_km_per_s": 4.5, "lifetime_ps": 15, "percent_of_heat": 2.9}, {"branch": 2, "at": "q = (0, 1/7, 0)", "equivalent_wavevectors": 2, "frequency_cm-1": 34, "speed_km_per_s": 4.6, "lifetime_ps": 19, "percent_of_heat": 2.9}, {"branch": 2, "at": "q = (1/5, 1/7, 1/5)", "equivalent_wavevectors": 8, "frequency_cm-1": 71, "speed_km_per_s": 4.5, "lifetime_ps": 5.0, "percent_of_heat": 2.7}, {"branch": 2, "at": "q = (0, 1/7, 1/5)", "equivalent_wavevectors": 4, "frequency_cm-1": 56, "speed_km_per_s": 4.4, "lifetime_ps": 9.1, "percent_of_heat": 2.6}, {"branch": 3, "at": "q = (0, 0, 1/5)", "equivalent_wavevectors": 2, "frequency_cm-1": 67, "speed_km_per_s": 6.8, "lifetime_ps": 5.8, "percent_of_heat": 2.5}], "heat_capacity_weighted_anharmonic_linewidth_percent_of_frequency": 3.3, "cubic_forces_at_classical_thermal_displacements_percent_of_harmonic": 14, "four_phonon_percent_of_heat_carrying_phonons_scattering": 10, "tunnelling_percent_of_conductivity": 17}, "ground_state": {"method": "r²SCAN+U", "program": "dft", "energy_above_hull_meV_per_atom": 0, "magnetic_order": "antiferromagnetic"}, "notes_on_the_results": {"notes": ["The conductivity would be 12% higher without four-phonon scattering, and unchanged in the relaxation-time approximation.", "Our own correction for the longest sound waves, which phono3py's mesh samples poorly, gives 14% of the conductivity.", "The grains' walls are taken to scatter every phonon. The conductivity in grains includes 0.62 W/(m K) of tunnelling, which was calculated again with the walls' scattering added to the modes' widths. The values by axis within one grain include tunnelling.", "Tunnelling isn't calculated again for the mean values without four-phonon scattering and with one isotope of each element, but is held at 0.62 W/(m K).", "By the fitted force constants, the lowest optical mode at Γ is 101 cm⁻¹, with 94% of its kinetic energy on O (52% on O1 and 36% on O4); and the lowest mode of the waves that double the cell, at q = (1/2, 0, 0), is 81 cm⁻¹, moving the atoms mostly along b, with 54% of its kinetic energy on O (20% on O4 and 18% on O1), 24% on V and 19% on P. A mode can be low because its atoms are heavy, so these shares needn't show which atom is held most loosely.", "A separate calculation of its harmonic spectrum, by frozen waves, found no imaginary mode at its own wavevectors."]}, "run_times": {"this_property": ["Drawing of randomly displaced supercells: 3 s on 4 vCPUs (AMD EPYC).", "r²SCAN+U single point, 50 runs (spin-polarised): from 27 s (96 atoms, 6 k-points) to 3.1 min (160 atoms, 12 k-points) on 16 vCPUs (AMD EPYC), summing to 62 min.", "PBEsol+U single point, 2 runs (32 atoms, 36 k-points, spin-polarised): 27 to 30 s each on 4 vCPUs (AMD EPYC).", "PBEsol+U single point (32 atoms, 120 k-points, spin-polarised): 28 s on 16 vCPUs (AMD EPYC).", "PBEsol+U search for the lowest filling of the orbitals (32 atoms, 8 k-points, spin-polarised, light settings): 31 s on 4 vCPUs (AMD EPYC).", "PBEsol+U relaxation (32 atoms, 36 k-points, spin-polarised, 7 steps): 25 s on 16 vCPUs (AMD EPYC).", "PBEsol+U single point with band energies, 3 runs (32 atoms, 120 k-points, spin-polarised): from 31 s (bands at 7 k-points) to 35 s (bands at 55 k-points) on 16 vCPUs (AMD EPYC), summing to 99 s.", "PBEsol+U DFPT permittivity and Born charges with their ground state (32 atoms, 48 k-points, further k-points of its own for the field's response, spin-polarised): 78 s on 16 vCPUs (AMD EPYC).", "phono3py and FourPhonon, phonon Boltzmann transport with three-phonon scattering and randomly sampled four-phonon processes, after a fit of force constants to given forces (32 atoms, 175 three-phonon q-points): 13 min on 16 vCPUs (AMD EPYC).", "Together these used 21 vCPU-hours."]}}